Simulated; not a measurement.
{"formula": "Ba3La4O9", "space_group": "R3", "property": "infrared spectrum", "method": {"name": "r²SCAN, from the harmonic vibrations at Γ and the Born charges", "program": "dft", "known_error": "In our tests of r²SCAN on 200 measured infrared and Raman lines of 41 crystals, half of the frequencies were within 1.6% and nine in ten within 7%, soft ones worst, but no intensity was compared with a measurement."}, "notes": ["By symmetry, the optical modes are 15A + 15E, seen in both Raman and infrared spectra.", "Only a few kinds of bond are examined in naming a mode's motion, so it may also stretch others.", "The lines are at their harmonic, transverse frequencies. Stability away from Γ wasn't calculated. Intensities are areas, averaged over directions and for a mole of the formula as it's written. A relative one has the largest as 100. Brackets give the direction of the field that is absorbed. Only the main shares of the kinetic energy are given.", "The remaining notes are on the crystal's structure and ground state.", "The gap in r²SCAN is typically 20 to 30% too narrow, by our tests."], "structure": {"cell": {"a": 6.364, "c": 27.08}, "sites": [["Ba", "3a", 0, 0, 0], ["Ba", "3a", 0, 0, 0.1722], ["Ba", "3a", 0, 0, 0.5729], ["La", "3a", 0, 0, 0.305], ["La", "3a", 0, 0, 0.4324], ["La", "3a", 0, 0, 0.7401], ["La", "3a", 0, 0, 0.8691], ["O", "9b", 0.0183, 0.6154, 0.0333], ["O", "9b", 0.0732, 0.3376, 0.92], ["O", "9b", 0.0776, 0.7357, 0.4791]], "relaxed_in": "r²SCAN", "starting_structure": "a calculated one from the Alexandria database"}, "values": {"infrared_active_lines": 30, "strongest_line_cm-1": 253, "its_intensity_km_per_mol": 3923, "total_intensity_km_per_mol": 14275, "highest_polar_longitudinal_frequency_cm-1": 596, "lines": [{"frequency_cm-1": 43, "symmetry": "A (∥ c)", "relative_intensity": 4, "raman_active": true, "kinetic_energy": "Ba 83%"}, {"frequency_cm-1": 60, "symmetry": "E (⊥ c)", "relative_intensity": 4, "raman_active": true, "kinetic_energy": "O 46%, Ba 34%, La 19%"}, {"frequency_cm-1": 68, "symmetry": "E (⊥ c)", "relative_intensity": 0, "raman_active": true, "kinetic_energy": "Ba 64%, La 25%"}, {"frequency_cm-1": 81, "symmetry": "A (∥ c)", "relative_intensity": 0, "raman_active": true, "kinetic_energy": "Ba 78%, La 21%"}, {"frequency_cm-1": 99, "symmetry": "E (⊥ c)", "relative_intensity": 17, "raman_active": true, "kinetic_energy": "La 35%, O 34%, Ba 32%"}, {"frequency_cm-1": 101, "symmetry": "A (∥ c)", "relative_intensity": 3, "raman_active": true, "kinetic_energy": "Ba 73%, La 20%"}, {"frequency_cm-1": 107, "symmetry": "E (⊥ c)", "relative_intensity": 13, "raman_active": true, "kinetic_energy": "O 35%, La 34%, Ba 31%"}, {"frequency_cm-1": 117, "symmetry": "A (∥ c)", "relative_intensity": 1, "raman_active": true, "kinetic_energy": "La 85%"}, {"frequency_cm-1": 135, "symmetry": "E (⊥ c)", "relative_intensity": 3, "raman_active": true, "kinetic_energy": "La 45%, Ba 33%, O 22%"}, {"frequency_cm-1": 141, "symmetry": "E (⊥ c)", "relative_intensity": 3, "raman_active": true, "kinetic_energy": "Ba 43%, O 34%, La 24%"}, {"frequency_cm-1": 159, "symmetry": "E (⊥ c)", "relative_intensity": 6, "raman_active": true, "kinetic_energy": "La 46%, O 34%, Ba 19%"}, {"frequency_cm-1": 167, "symmetry": "A (∥ c)", "relative_intensity": 42, "raman_active": true, "kinetic_energy": "O 64%, La 36%"}, {"frequency_cm-1": 175, "symmetry": "A (∥ c)", "relative_intensity": 4, "raman_active": true, "kinetic_energy": "La 79%"}, {"frequency_cm-1": 179, "symmetry": "E (⊥ c)", "relative_intensity": 2, "raman_active": true, "kinetic_energy": "La 73%, O 24%"}, {"frequency_cm-1": 180, "symmetry": "A (∥ c)", "relative_intensity": 2, "raman_active": true, "kinetic_energy": "La 59%, O 38%"}, {"frequency_cm-1": 193, "symmetry": "A (∥ c)", "relative_intensity": 28, "raman_active": true, "kinetic_energy": "O 75%, La 22%"}, {"frequency_cm-1": 200, "symmetry": "E (⊥ c)", "relative_intensity": 5, "raman_active": true, "kinetic_energy": "O 70%, La 29%"}, {"frequency_cm-1": 238, "symmetry": "A (∥ c)", "relative_intensity": 1, "raman_active": true, "kinetic_energy": "O 98%"}, {"frequency_cm-1": 253, "symmetry": "E (⊥ c)", "relative_intensity": 100, "raman_active": true, "kinetic_energy": "O 91%"}, {"frequency_cm-1": 271, "symmetry": "A (∥ c)", "relative_intensity": 0, "raman_active": true, "kinetic_energy": "O 97%"}, {"frequency_cm-1": 273, "symmetry": "E (⊥ c)", "relative_intensity": 6, "raman_active": true, "kinetic_energy": "O 98%"}, {"frequency_cm-1": 287, "symmetry": "E (⊥ c)", "relative_intensity": 0, "raman_active": true, "kinetic_energy": "O 97%"}, {"frequency_cm-1": 320, "symmetry": "A (∥ c)", "relative_intensity": 0, "raman_active": true, "kinetic_energy": "O 96%"}, {"frequency_cm-1": 326, "symmetry": "E (⊥ c)", "relative_intensity": 65, "raman_active": true, "kinetic_energy": "O 97%", "motion": "stretches La–O"}, {"frequency_cm-1": 346, "symmetry": "A (∥ c)", "relative_intensity": 8, "raman_active": true, "kinetic_energy": "O 92%"}, {"frequency_cm-1": 365, "symmetry": "E (⊥ c)", "relative_intensity": 22, "raman_active": true, "kinetic_energy": "O 98%", "motion": "stretches La–O"}, {"frequency_cm-1": 377, "symmetry": "E (⊥ c)", "relative_intensity": 0, "raman_active": true, "kinetic_energy": "O 99%", "motion": "stretches La–O"}, {"frequency_cm-1": 456, "symmetry": "A (∥ c)", "relative_intensity": 24, "raman_active": true, "kinetic_energy": "O 99%", "motion": "stretches La–O"}, {"frequency_cm-1": 538, "symmetry": "A (∥ c)", "relative_intensity": 0, "raman_active": true, "kinetic_energy": "O 97%", "motion": "stretches La–O"}, {"frequency_cm-1": 595, "symmetry": "A (∥ c)", "relative_intensity": 0, "raman_active": true, "kinetic_energy": "O 98%", "motion": "stretches La–O"}]}, "ground_state": {"method": "r²SCAN", "program": "dft", "energy_above_hull_meV_per_atom": 55, "magnetic_order": "none"}, "notes_on_the_results": {"notes": ["The Born charges, as means over directions and each element's atoms, are 2.64 for Ba, 3.98 for La and −2.65 for O. A line's dipole needn't follow from the mean Born charges, since their principal values run from −3.71 to −1.80 for O."]}, "run_times": {"this_property": ["r²SCAN DFPT Γ-point phonons, permittivity and Born charges with their ground state (16 atoms, 32 k-points, further k-points of its own for the field's response): 40 s on 16 vCPUs (AMD EPYC)."]}}